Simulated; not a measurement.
{"formula": "LaNi6Zn6", "space_group": "Immm", "property": "plasma frequency and Fermi velocity", "method": {"name": "r²SCAN", "program": "The DFT code and BoltzTraP2 26.3.1", "known_error": "In our tests on 28 metals, its plasma frequencies missed the measured ones by 13% in the median and were mostly too high, most of all in the magnets Fe and FeSn, at 1.7 and 2.6 times the measured."}, "notes": ["BoltzTraP2 interpolated the bands from 1408 irreducible k-points. The sums over the Fermi surface are at 300 K, without spin–orbit coupling. The plasma frequency is Drude's, unscreened. All electrons are taken to have one mean free path λ, which isn't calculated. Correlations that make electrons heavier are left out."], "structure": {"cell": {"a": 4.919, "b": 8.316, "c": 8.617}, "sites": [["La", "2a", 0, 0, 0], ["Ni", "4h", 0, 0.2656, 0.5], ["Ni", "8k", 0.25, 0.25, 0.25], ["Zn", "4g", 0, 0.3469, 0], ["Zn", "4i", 0, 0, 0.3541], ["Zn", "4j", 0.5, 0, 0.2141]], "relaxed_in": "r²SCAN", "starting_structure": "a calculated one from the Alexandria database"}, "values": {"plasma_frequency_eV": 3.53, "rms_fermi_velocity_1e5_m_per_s": 3.68, "resistivity_times_mean_free_path_1e-16_ohm_m2": 15.8, "lowest_plasma_frequency_eV": 2.55, "highest_plasma_frequency_eV": 4.66, "resistivity_times_mean_free_path_along_best_axis_1e-16_ohm_m2": 9.9, "resistivity_times_mean_free_path_along_worst_axis_1e-16_ohm_m2": 26.3}, "ground_state": {"method": "r²SCAN", "program": "dft", "energy_above_hull_meV_per_atom": 54, "magnetic_order": "none"}, "notes_on_the_results": {"notes": ["The plasma frequency is 4.66 eV along b, 3.02 along c and 2.55 along a, with a root mean square of 3.53. On their own k-mesh, these sums have 0.48 states per eV and atom at the Fermi level.", "The resistivity times λ is 9.90 × 10⁻¹⁶ Ω m² along b, 19.9 along c and 26.3 along a, with a harmonic mean of 15.8."]}, "run_times": {"this_property": ["r²SCAN single point with band energies, 8 runs (13 atoms, 256 k-points): from 10 s (bands at 89 k-points) to 30 s (bands at 320 k-points) on 16 vCPUs (AMD EPYC), summing to 3.0 min.", "BoltzTraP2, band interpolation and Boltzmann transport, 4 runs (13 atoms): from 5 s (6 bands, 89 irreducible k-points) to 14 s (7 bands, 1,408 irreducible k-points) on 4 vCPUs (AMD EPYC), summing to 32 s.", "Together these used 51 vCPU-minutes."]}}